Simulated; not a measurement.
{"series": "Responses to fields and strains: Wurtzites with 4 Ca on cation sites and 4 O on anion sites, in a cell of 48 formula units, stress-free", "what_changes": "the host", "about": "These values are gathered from the members' own records, and the series may have further members that aren't given here. A pair of members is compared in the methods that have both. The methods disagree on it if two put it in opposite orders, each by more than any stated margin, and it's otherwise too close to tell if one is within that margin. Signs are counted likewise. A percentage is null where the mean size is within the margin. Agreement between methods doesn't show that they're right.", "quantities": [{"quantity": "the wurtzite phase's static permittivity along c", "methods_and_checks": ["DFT, for one domain at 0 K, from structures that the learned potential PET-MAD proposed. Each functional has its own relaxations. Against measurements, the static permittivity of stress-free cells in r²SCAN+rVV10 had errors of −35 to +15% (9 values) in AlN and its alloys."], "members": [{"member": "AlN", "r²SCAN+rVV10": 9.75, "r²SCAN": 9.79, "PBEsol": 10.46, "LDA": 10.18, "HSE06": 9.75}, {"member": "Al0.67Sc0.33N", "r²SCAN+rVV10": 12.98, "r²SCAN": 13.01, "PBEsol": 14.03, "LDA": 13.81, "HSE06": 12.86}], "agreement": {"margin": 0.05, "all methods": {"on_each_member's_sign": {"agree": 2, "disagree": 0}, "on_each_pair's_order": {"agree": 1, "disagree": 0}}, "r²SCAN against r²SCAN+rVV10": {"on_each_member's_sign": {"agree": 2, "disagree": 0}, "on_each_pair's_order": {"agree": 1, "disagree": 0}, "mean_difference": 0.035, "mean_absolute_difference_as_percent_of_the_mean_size": 0.3, "mean_absolute_difference_in_changes_between_members_as_percent_of_their_mean_size": 0.3}, "PBEsol against r²SCAN+rVV10": {"on_each_member's_sign": {"agree": 2, "disagree": 0}, "on_each_pair's_order": {"agree": 1, "disagree": 0}, "mean_difference": 0.88, "mean_absolute_difference_as_percent_of_the_mean_size": 7.7, "mean_absolute_difference_in_changes_between_members_as_percent_of_their_mean_size": 10.5}, "LDA against r²SCAN+rVV10": {"on_each_member's_sign": {"agree": 2, "disagree": 0}, "on_each_pair's_order": {"agree": 1, "disagree": 0}, "mean_difference": 0.63, "mean_absolute_difference_as_percent_of_the_mean_size": 5.5, "mean_absolute_difference_in_changes_between_members_as_percent_of_their_mean_size": 12.4}, "HSE06 against r²SCAN+rVV10": {"on_each_member's_sign": {"agree": 2, "disagree": 0}, "on_each_pair's_order": {"agree": 1, "disagree": 0}, "mean_difference": -0.06, "mean_absolute_difference_as_percent_of_the_mean_size": 0.5, "mean_absolute_difference_in_changes_between_members_as_percent_of_their_mean_size": 3.7}}}, {"quantity": "the wurtzite phase's e33, in C/m²", "methods_and_checks": ["DFT, for one domain at 0 K, from structures that the learned potential PET-MAD proposed. Each functional has its own relaxations. Against measurements, the constants e of stress-free cells in r²SCAN+rVV10 had errors of −13 to +24% (14 values) in AlN and its alloys."], "members": [{"member": "AlN", "r²SCAN+rVV10": 1.66, "r²SCAN": 1.61, "PBEsol": 1.74, "LDA": 1.82, "HSE06": 1.67}, {"member": "Al0.67Sc0.33N", "r²SCAN+rVV10": 2.39, "r²SCAN": 2.31, "PBEsol": 2.55, "LDA": 2.7, "HSE06": 2.39}], "agreement": {"margin": 0.015, "all methods": {"on_each_member's_sign": {"agree": 2, "disagree": 0}, "on_each_pair's_order": {"agree": 1, "disagree": 0}}, "r²SCAN against r²SCAN+rVV10": {"on_each_member's_sign": {"agree": 2, "disagree": 0}, "on_each_pair's_order": {"agree": 1, "disagree": 0}, "mean_difference": -0.065, "mean_absolute_difference_as_percent_of_the_mean_size": 3.2, "mean_absolute_difference_in_changes_between_members_as_percent_of_their_mean_size": 4.1}, "PBEsol against r²SCAN+rVV10": {"on_each_member's_sign": {"agree": 2, "disagree": 0}, "on_each_pair's_order": {"agree": 1, "disagree": 0}, "mean_difference": 0.12, "mean_absolute_difference_as_percent_of_the_mean_size": 5.9, "mean_absolute_difference_in_changes_between_members_as_percent_of_their_mean_size": 11.0}, "LDA against r²SCAN+rVV10": {"on_each_member's_sign": {"agree": 2, "disagree": 0}, "on_each_pair's_order": {"agree": 1, "disagree": 0}, "mean_difference": 0.235, "mean_absolute_difference_as_percent_of_the_mean_size": 11.6, "mean_absolute_difference_in_changes_between_members_as_percent_of_their_mean_size": 20.5}, "HSE06 against r²SCAN+rVV10": {"on_each_member's_sign": {"agree": 2, "disagree": 0}, "on_each_pair's_order": {"agree": 1, "disagree": 0}, "mean_difference": 0.005, "mean_absolute_difference_as_percent_of_the_mean_size": 0.2, "mean_absolute_difference_in_changes_between_members_as_percent_of_their_mean_size": 1.4}}}, {"quantity": "the wurtzite phase's d33 with its plane clamped, in pm/V", "methods_and_checks": ["DFT, for one domain at 0 K, from structures that the learned potential PET-MAD proposed. Each functional has its own relaxations. Against measurements, the constants d of stress-free cells in r²SCAN+rVV10 had errors of −22 to +28% (9 values) in AlN and its alloys."], "members": [{"member": "AlN", "r²SCAN+rVV10": 5.2, "r²SCAN": 5.04, "PBEsol": 5.98, "LDA": 5.97, "HSE06": 5.28}, {"member": "Al0.67Sc0.33N", "r²SCAN+rVV10": 12.11, "r²SCAN": 11.58, "PBEsol": 14.51, "LDA": 15.06, "HSE06": 12.17}], "agreement": {"margin": 0.05, "all methods": {"on_each_member's_sign": {"agree": 2, "disagree": 0}, "on_each_pair's_order": {"agree": 1, "disagree": 0}}, "r²SCAN against r²SCAN+rVV10": {"on_each_member's_sign": {"agree": 2, "disagree": 0}, "on_each_pair's_order": {"agree": 1, "disagree": 0}, "mean_difference": -0.345, "mean_absolute_difference_as_percent_of_the_mean_size": 4.0, "mean_absolute_difference_in_changes_between_members_as_percent_of_their_mean_size": 5.4}, "PBEsol against r²SCAN+rVV10": {"on_each_member's_sign": {"agree": 2, "disagree": 0}, "on_each_pair's_order": {"agree": 1, "disagree": 0}, "mean_difference": 1.59, "mean_absolute_difference_as_percent_of_the_mean_size": 18.4, "mean_absolute_difference_in_changes_between_members_as_percent_of_their_mean_size": 23.4}, "LDA against r²SCAN+rVV10": {"on_each_member's_sign": {"agree": 2, "disagree": 0}, "on_each_pair's_order": {"agree": 1, "disagree": 0}, "mean_difference": 1.86, "mean_absolute_difference_as_percent_of_the_mean_size": 21.5, "mean_absolute_difference_in_changes_between_members_as_percent_of_their_mean_size": 31.5}, "HSE06 against r²SCAN+rVV10": {"on_each_member's_sign": {"agree": 2, "disagree": 0}, "on_each_pair's_order": {"agree": 1, "disagree": 0}, "mean_difference": 0.07, "mean_absolute_difference_as_percent_of_the_mean_size": 0.8, "mean_absolute_difference_in_changes_between_members_as_percent_of_their_mean_size": 0.3}}}, {"quantity": "the wurtzite phase's thickness coupling kt², in %", "methods_and_checks": ["DFT, for one domain at 0 K, from structures that the learned potential PET-MAD proposed. Each functional has its own relaxations. Against measurements, the coupling of stress-free cells in r²SCAN+rVV10 had errors of −4 to +94% (7 values) in AlN and its alloys."], "members": [{"member": "AlN", "r²SCAN+rVV10": 9.1, "r²SCAN": 8.6, "PBEsol": 10.1, "LDA": 10.8, "HSE06": 9.2}, {"member": "Al0.67Sc0.33N", "r²SCAN+rVV10": 20.1, "r²SCAN": 18.9, "PBEsol": 23.0, "LDA": 24.9, "HSE06": 20.4}], "agreement": {"margin": 0.15, "all methods": {"on_each_member's_sign": {"agree": 2, "disagree": 0}, "on_each_pair's_order": {"agree": 1, "disagree": 0}}, "r²SCAN against r²SCAN+rVV10": {"on_each_member's_sign": {"agree": 2, "disagree": 0}, "on_each_pair's_order": {"agree": 1, "disagree": 0}, "mean_difference": -0.85, "mean_absolute_difference_as_percent_of_the_mean_size": 5.8, "mean_absolute_difference_in_changes_between_members_as_percent_of_their_mean_size": 6.4}, "PBEsol against r²SCAN+rVV10": {"on_each_member's_sign": {"agree": 2, "disagree": 0}, "on_each_pair's_order": {"agree": 1, "disagree": 0}, "mean_difference": 1.95, "mean_absolute_difference_as_percent_of_the_mean_size": 13.4, "mean_absolute_difference_in_changes_between_members_as_percent_of_their_mean_size": 17.3}, "LDA against r²SCAN+rVV10": {"on_each_member's_sign": {"agree": 2, "disagree": 0}, "on_each_pair's_order": {"agree": 1, "disagree": 0}, "mean_difference": 3.25, "mean_absolute_difference_as_percent_of_the_mean_size": 22.3, "mean_absolute_difference_in_changes_between_members_as_percent_of_their_mean_size": 28.2}, "HSE06 against r²SCAN+rVV10": {"on_each_member's_sign": {"agree": 2, "disagree": 0}, "on_each_pair's_order": {"agree": 1, "disagree": 0}, "mean_difference": 0.2, "mean_absolute_difference_as_percent_of_the_mean_size": 1.4, "mean_absolute_difference_in_changes_between_members_as_percent_of_their_mean_size": 1.8}}}, {"quantity": "the wurtzite phase's C33, in GPa", "methods_and_checks": ["DFT, for one domain at 0 K, from structures that the learned potential PET-MAD proposed. Each functional has its own relaxations. Against measurements, the stiffness of stress-free cells in r²SCAN+rVV10 had errors of −16 to +14% (19 values) in AlN and its alloys."], "members": [{"member": "AlN", "r²SCAN+rVV10": 319.0, "r²SCAN": 319.0, "PBEsol": 292.0, "LDA": 305.0, "HSE06": 316.0}, {"member": "Al0.67Sc0.33N", "r²SCAN+rVV10": 198.0, "r²SCAN": 200.0, "PBEsol": 176.0, "LDA": 179.0, "HSE06": 197.0}], "agreement": {"margin": 1.5, "all methods": {"on_each_member's_sign": {"agree": 2, "disagree": 0}, "on_each_pair's_order": {"agree": 1, "disagree": 0}}, "r²SCAN against r²SCAN+rVV10": {"on_each_member's_sign": {"agree": 2, "disagree": 0}, "on_each_pair's_order": {"agree": 1, "disagree": 0}, "mean_difference": 1.0, "mean_absolute_difference_as_percent_of_the_mean_size": 0.4, "mean_absolute_difference_in_changes_between_members_as_percent_of_their_mean_size": 1.7}, "PBEsol against r²SCAN+rVV10": {"on_each_member's_sign": {"agree": 2, "disagree": 0}, "on_each_pair's_order": {"agree": 1, "disagree": 0}, "mean_difference": -24.5, "mean_absolute_difference_as_percent_of_the_mean_size": 9.5, "mean_absolute_difference_in_changes_between_members_as_percent_of_their_mean_size": 4.1}, "LDA against r²SCAN+rVV10": {"on_each_member's_sign": {"agree": 2, "disagree": 0}, "on_each_pair's_order": {"agree": 1, "disagree": 0}, "mean_difference": -16.5, "mean_absolute_difference_as_percent_of_the_mean_size": 6.4, "mean_absolute_difference_in_changes_between_members_as_percent_of_their_mean_size": 4.1}, "HSE06 against r²SCAN+rVV10": {"on_each_member's_sign": {"agree": 2, "disagree": 0}, "on_each_pair's_order": {"agree": 1, "disagree": 0}, "mean_difference": -2.0, "mean_absolute_difference_as_percent_of_the_mean_size": 0.8, "mean_absolute_difference_in_changes_between_members_as_percent_of_their_mean_size": 1.7}}}]}